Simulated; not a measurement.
{"material": "amorphous As₃₀Se₄₅Te₂₅", "family": "infrared chalcogenide glasses", "design": {"base": "Se", "second": "As", "second_percent": 30, "third": "Te", "third_percent": 25, "fourth": null, "fourth_percent": 0}, "nominal_atomic_percent": {"As": 30.0, "Se": 45.0, "Te": 25.0}, "method": "One cell of this glass, which learned potentials quenched from the melt and DFT then relaxed. One cell's values scatter about the glass's. The melts were cooled under a load, which was chosen to bring six trial glasses near their measured densities. So fast a quench leaves more disorder than a real glass has, and the composition may really crystallise or unmix. VASP then calculated the cells in r²SCAN+rVV10 at one k-point, without spin. A cell counts as relaxed if no force is over 0.15 eV/Å. A learned potential proposes how the ions follow a strain or a field, and directions in which it slides are pinned. That can leave one cell's modulus a fifth too high. The moduli are Voigt's averages, an upper bound. Neighbours are counted within 0.4 Å of the sum of their covalent radii but not across four-membered rings, and their means are over the atoms. The mean bond length averages each kind of bond's median. The formation energy is from the elements' crystals and molecules, whose runs had their own cutoff and k-meshes, with no correction. The electrons' responses are plain r²SCAN's. The spectrum is of independent electrons on a finer mesh, with the empty bands raised by HSE06's shift. Tauc's line is fitted where α is 100,000 to 400,000 per cm. The index is at 1550 nm, from that spectrum alone. The index leaves out the defects' absorption, below the Tauc gap or under 0.25 eV in r²SCAN. A nearly gapless cell's index can be a fifth from the others'.", "check_against_measurements": {"summary": "Against measurements on chalcogenide films and glasses, this method's mean error, and its root-mean-square error in a change, were: density 3% low and 4% (32 cases, and 1 with no value); Young's modulus 14% low and 20% (32 cases); index 7% high and 11% (18 cases); dielectric constant κ 4% high and 24% (8 cases, and 2 with no value); Tauc gap 22% low and 29% (27 cases). Over amorphous materials of all sorts, they were 1% high and 2% for 50 bond lengths, and 1% high and 13% for 53 coordination numbers. Between like materials the Tauc gap did no better than predicting no change. There were too few cases to judge dielectric constant κ. No formation energy or thermal conductivity was compared.", "properties": {"density": {"bar": "met", "least_change_taken_as_resolved": "10%"}, "Young's modulus": {"bar": "missed, with an error in a change of 20%, against a bar of 13% and 44% for predicting no change", "least_change_taken_as_resolved": "22%"}, "refractive index": {"bar": "missed, with an error in a change of 11%, against a bar of 3.5% and 22% for predicting no change", "least_change_taken_as_resolved": "13%"}, "mean bond length": {"bar": "missed, with an error in a change of 2.7% among films, against a bar of 2% and 22% for predicting no change", "least_change_taken_as_resolved": "4%"}, "mean coordination number": {"bar": "missed, with an error in a change of 13% (15% among films), against a bar of 10% and 69% for predicting no change", "least_change_taken_as_resolved": "17%"}}, "failed": {"Tauc gap, between like materials": "an error in a change of 29%, against a bar of 9% and 24% for predicting no change"}}, "atoms_in_the_cell": {"As": 30, "Se": 45, "Te": 25}, "density_g_per_cm3": 4.881, "youngs_modulus_gpa": 19.057, "mean_coordination": 2.34, "mean_bond_length_angstrom": 2.537, "formation_energy_ev_per_atom": 0.018, "refractive_index": 3.418, "tauc_gap_ev": 1.107, "bulk_modulus_gpa": 15.359, "shear_modulus_gpa": 7.368, "hse06_gap_between_levels_at_gamma_ev": 0.346, "failures": ["It gave no response to a field. Its gap in r²SCAN is under 0.25 eV, which is too narrow for a finite field."], "structure_from_the_learned_potential": {"cubic_cell_side_angstrom": 14.551, "positions_angstrom": {"As": [[8.442, 13.438, 9.802], [1.926, 9.91, 2.885], [11.619, 3.761, 4.072], [6.715, 14.319, 12.476], [12.078, 10.479, 4.791], [5.277, 4.185, 7.695], [1.938, 6.083, 8.517], [10.606, 12.537, 1.581], [4.301, 7.74, 1.503], [10.505, 1.649, 1.534], [0.189, 12.348, 5.403], [5.277, 8.039, 10.946], [2.273, 2.93, 1.723], [9.701, 10.501, 8.251], [13.844, 6.316, 11.372], [4.406, 3.822, 4.332], [7.271, 10.67, 12.858], [9.565, 8.119, 5.35], [9.62, 7.544, 14.001], [7.81, 1.931, 3.778], [0.187, 3.716, 7.006], [0.578, 12.762, 11.237], [2.424, 9.653, 11.29], [7.314, 9.772, 8.392], [10.335, 1.276, 6.363], [10.076, 5.919, 2.468], [12.089, 13.984, 12.872], [4.469, 3.2, 0.577], [13.397, 5.806, 6.561], [1.394, 10.603, 8.046]], "Se": [[0.35, 9.677, 10.039], [10.534, 1.893, 8.666], [6.377, 12.591, 14.127], [8.409, 13.644, 1.852], [4.009, 9.58, 9.453], [11.977, 7.232, 10.208], [1.3, 0.448, 10.689], [8.851, 3.06, 5.641], [8.644, 14.224, 4.134], [8.643, 5.558, 0.551], [5.241, 9.382, 12.991], [12.116, 14.436, 1.602], [12.431, 4.722, 12.537], [3.065, 9.659, 0.795], [9.998, 1.905, 13.725], [4.681, 0.707, 2.224], [11.425, 7.355, 1.05], [7.585, 7.964, 6.637], [7.367, 4.825, 8.715], [0.855, 4.043, 9.308], [1.988, 5.184, 6.274], [14.459, 7.912, 13.083], [2.536, 6.496, 2.7], [1.282, 14.45, 4.685], [9.688, 10.523, 4.734], [5.586, 4.47, 2.319], [5.705, 5.399, 5.603], [0.584, 7.895, 2.478], [2.754, 11.976, 11.937], [11.05, 5.351, 6.924], [0.39, 11.584, 2.041], [7.587, 8.366, 10.323], [10.499, 12.259, 13.718], [9.159, 12.737, 7.607], [13.498, 5.294, 4.207], [14.26, 13.122, 13.481], [3.436, 11.413, 6.146], [4.223, 5.795, 9.144], [0.424, 9.049, 6.449], [0.035, 12.569, 7.775], [12.291, 3.272, 1.767], [12.38, 12.846, 5.007], [12.45, 1.848, 5.335], [8.371, 7.277, 3.433], [1.371, 1.069, 0.464]], "Te": [[6.439, 5.757, 12.763], [12.951, 9.981, 1.639], [10.368, 10.651, 10.766], [5.513, 1.496, 5.01], [3.923, 12.544, 3.933], [4.275, 0.743, 12.23], [11.24, 4.758, 9.39], [2.335, 0.881, 6.752], [7.263, 3.673, 11.1], [4.17, 13.434, 7.894], [7.434, 1.985, 13.954], [3.414, 14.038, 0.312], [11.949, 13.174, 10.354], [8.373, 9.591, 0.593], [4.822, 1.321, 9.413], [0.91, 4.736, 0.319], [12.513, 9.346, 7.152], [5.058, 8.582, 3.932], [3.711, 5.268, 13.442], [7.695, 1.302, 8.904], [6.162, 10.968, 3.249], [6.178, 12.164, 10.056], [14.238, 2.962, 12.964], [12.599, 9.692, 13.403], [13.458, 1.252, 10.09]]}}, "structure_relaxed_by_dft": {"cubic_cell_side_angstrom": 14.516, "positions_angstrom": {"As": [[8.384, 13.364, 9.716], [1.989, 9.875, 2.999], [11.726, 3.693, 3.954], [6.709, 14.338, 12.485], [11.954, 10.41, 4.809], [5.296, 4.119, 7.677], [2.002, 6.066, 8.49], [10.598, 12.464, 1.654], [4.609, 7.891, 1.739], [10.524, 1.627, 1.501], [0.049, 12.416, 5.387], [5.15, 8.148, 10.746], [2.336, 2.912, 1.7], [9.777, 10.504, 8.118], [13.734, 6.212, 11.317], [4.465, 3.851, 4.328], [7.172, 10.712, 12.803], [9.759, 7.924, 5.07], [9.352, 7.454, 13.894], [7.808, 1.925, 3.709], [0.416, 3.58, 6.905], [0.394, 12.649, 11.318], [2.31, 9.555, 11.144], [7.457, 9.497, 7.937], [10.285, 1.284, 6.174], [9.824, 5.75, 2.388], [11.959, 13.924, 13.07], [4.477, 3.422, 0.447], [13.478, 5.65, 6.512], [1.273, 10.648, 8.022]], "Se": [[0.203, 9.653, 9.978], [10.475, 1.882, 8.54], [6.255, 12.585, 14.085], [8.452, 13.632, 1.83], [3.858, 9.618, 9.24], [11.821, 7.268, 10.276], [1.228, 0.327, 10.723], [8.921, 3.146, 5.49], [8.64, 14.195, 4.141], [8.288, 5.537, 0.473], [5.092, 9.489, 12.804], [12.134, 14.349, 1.582], [12.342, 4.711, 12.607], [3.303, 9.704, 0.961], [9.949, 1.89, 13.671], [4.696, 0.446, 2.105], [11.159, 7.204, 0.99], [8.61, 7.479, 7.14], [7.421, 4.672, 8.696], [0.943, 3.971, 9.226], [2.112, 5.193, 6.228], [0.013, 7.77, 12.994], [2.868, 6.544, 2.907], [1.171, 0.047, 4.767], [9.535, 10.342, 4.793], [5.683, 4.476, 2.327], [5.831, 5.357, 5.646], [0.872, 7.763, 2.541], [2.597, 11.857, 11.893], [11.142, 5.212, 6.862], [0.345, 11.412, 2.088], [7.475, 8.445, 10.099], [10.436, 12.127, 13.76], [9.332, 12.796, 7.583], [13.534, 5.307, 4.141], [14.179, 13.05, 13.579], [3.477, 11.57, 6.199], [4.285, 5.779, 9.116], [0.383, 9.094, 6.394], [14.317, 12.559, 7.754], [12.398, 3.185, 1.67], [12.185, 12.805, 4.961], [12.48, 1.757, 5.264], [8.199, 7.234, 3.373], [1.341, 1.081, 0.476]], "Te": [[6.278, 5.908, 12.652], [12.912, 9.783, 1.632], [10.316, 10.624, 10.689], [5.565, 1.536, 5.018], [3.796, 12.694, 3.948], [4.267, 0.834, 12.176], [11.138, 4.889, 9.397], [2.079, 0.913, 6.953], [7.252, 3.775, 11.16], [4.416, 13.694, 7.712], [7.402, 1.943, 13.997], [3.176, 13.783, 0.484], [11.685, 13.242, 10.488], [8.174, 9.568, 0.514], [4.668, 1.534, 9.525], [0.826, 4.681, 0.452], [12.419, 9.315, 7.193], [5.201, 8.866, 4.183], [3.496, 5.428, 13.564], [7.945, 1.39, 8.962], [6.164, 11.265, 3.348], [6.055, 12.168, 9.673], [14.129, 2.92, 12.838], [12.687, 9.552, 13.382], [13.448, 1.338, 10.216]]}}, "run_times": ["melt and quench on a learned NEP in LAMMPS, and an anneal on PET-MAD-S 1.6, 6 runs (100 atoms): 1,150 to 1,280 s each on 4 vCPUs (AMD EPYC).", "r²SCAN+rVV10 relaxation in VASP, 6 runs (100 atoms): 645 to 2,095 s each on 16 vCPUs (AMD EPYC, Intel Xeon).", "r²SCAN response to a field in VASP, with no result, 3 runs: 89 to 127 s each on 16 vCPUs (AMD EPYC, Intel Xeon).", "r²SCAN+rVV10 elastic constants in VASP, 6 runs (100 atoms): 1,055 to 1,760 s each on 16 vCPUs (AMD EPYC).", "HSE06 levels in VASP, 4 runs (100 atoms): 193 to 261 s each on 16 vCPUs (AMD EPYC, Intel Xeon).", "r²SCAN optical spectrum in VASP, 4 runs (100 atoms): 380 to 667 s each on 16 vCPUs (AMD EPYC, Intel Xeon).", "r²SCAN response to a field in VASP (100 atoms): 1,160 s on 16 vCPUs (Intel Xeon).", "r²SCAN+rVV10 force constants in VASP (100 atoms): 430 s on 16 vCPUs (Intel Xeon)."]}